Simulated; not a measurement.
{"formula": "ZrMo2O8", "space_group": "C2/c", "property": "surface energy and band edges", "of": {"face": "(1 1 0)", "termination": "O, with half a plane of Mo at 1.77 Å, O at 2.38 Å, O at 2.72 Å, 2 O at 2.88 Å and MoO at 4.50 Å beneath it as cut"}, "method": {"name": "r²SCAN on a slab, with HSE06 for the band edges that are marked so", "program": "dft", "known_error": "In our tests on ten faces, ionisation energies were on average 0.4 eV off in HSE06 and 0.8 in r²SCAN, and up to 1.1 and 1.7 too low (MgO), and seven faces' affinities 0.3 and 0.4 eV off on average, and up to 0.9 and 1.2; the surface energy is untested."}, "notes": ["The band edges are the crystal's own, and leave out the face's states in the gap.", "The cut isn't flat, but goes round some atoms.", "The cut breaks 8.5 Zr–O (2.23 to 2.31 Å) and 4.3 Mo–O (2.05 Å) bonds per nm², for the two new faces together.", "The slab is bare and stoichiometric. A learned potential (PET-OMat) chose its cut and starting positions, from which r²SCAN relaxed it, with its middle held. A reconstruction may have been missed.", "The remaining notes are on the crystal's structure and ground state.", "In a wide-gap oxide of Ti, V, Nb, Ta, Mo or W, the gap in r²SCAN is typically 0 to 15% below the measured edge of absorption, by our tests."], "values": {"surface_energy_J_per_m2": 0.59, "ionisation_energy_eV": 9.86, "electron_affinity_eV": 6.54, "ionisation_energy_hse06_eV": 10.65, "electron_affinity_hse06_eV": 6.3, "gap_at_face_eV": 2.68, "filled_surface_states_above_valence_top_eV": 0.64, "tensile_surface_stress_averaged_over_directions_N_per_m": -0.6, "outer_atoms_move_out_from_slab_middle_A": {"O": -0.54}}, "structure": {"cell": {"a": 11.479, "b": 7.92, "c": 7.48, "beta": 122.27}, "sites": [["Zr", "4e", 0, 0.0198, 0.25], ["Mo", "8f", 0.2171, 0.2782, 0.7584], ["O", "8f", 0.0938, 0.1135, 0.5805], ["O", "8f", 0.1323, 0.4619, 0.6656], ["O", "8f", 0.1465, 0.2035, 0.2871], ["O", "8f", 0.1537, 0.1645, 0.9384]], "relaxed_in": "r²SCAN", "starting_structure": "a measured one from the Crystallography Open Database", "slab": {"atoms": 66, "thickness_A": 18.4, "surface_cell": {"a": 6.97, "b": 7.48, "gamma": 116.1}}}, "ground_state": {"method": "r²SCAN", "program": "dft", "energy_above_hull_meV_per_atom": 0, "magnetic_order": "none"}, "run_times": {"this_property": ["The learned potential PET-OMat, first guess at the structure, which DFT may not use (22 atoms): 17 s on 4 vCPUs (AMD EPYC).", "The learned potential PET-OMat, screening and relaxations of candidate slabs, 4 runs: from 3.0 min (at most 128 atoms, 1 face) to 18 min (at most 128 atoms, 13 faces) on 16 vCPUs (AMD EPYC), summing to 33 min.", "r²SCAN relaxation in a fixed cell, 6 runs (9 k-points, cell with vacuum): from 24 s (44 atoms, 7 steps) to 43 s (66 atoms, 7 steps) on 16 vCPUs (AMD EPYC), summing to 3.5 min.", "r²SCAN single point, 6 runs (9 k-points, cell with vacuum): from 11 s (44 atoms) to 24 s (66 atoms) on 16 vCPUs (AMD EPYC), summing to 99 s.", "r²SCAN single point, 6 runs: from 15 s (22 atoms, 36 k-points) to 39 s (44 atoms, 4 k-points, cell with vacuum) on 4 vCPUs (AMD EPYC), summing to 2.6 min.", "r²SCAN single point with band energies, 3 runs (66 atoms, 9 k-points, bands at 20 k-points, cell with vacuum): 29 to 52 s each on 16 vCPUs, summing to 2.1 min.", "r²SCAN single point with band energies (22 atoms, 3×3×3 k-mesh, bands at 1 k-point): 12 s on 4 vCPUs (AMD EPYC).", "HSE06 single point with band energies (22 atoms, 3×3×3 k-mesh, bands at 2 k-points): 18 s on 16 vCPUs (AMD EPYC).", "HSE06 single point, 3 runs (44 atoms, 4 k-points, cell with vacuum): 35 to 46 s each on 16 vCPUs (AMD EPYC), summing to 2.0 min.", "Together these used 12 vCPU-hours.", "These runs were for 3 cuts of its faces together."]}}